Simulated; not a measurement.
{"title": "A matched pair for the selective deposition of HfO₂: Hf(NMe₂)₄, with BuNH₂ as the inhibitor, on W(110) and on Si₃N₄", "precursor": "Hf(NMe₂)₄ [tetrakis(dimethylamido)hafnium]", "inhibitor": "BuNH₂ [butylamine]", "co-reactant": "H₂O [water]", "series": ["Selective deposition: each precursor, after BuNH₂ [butylamine], on two surfaces. The first is bare W(110), and the second is amorphous Si₃N₄ with 4.3 NH₂ and 4.3 NH per nm²", "Selective deposition: Hf(NMe₂)₄ [tetrakis(dimethylamido)hafnium], after each inhibitor, on two surfaces. The first is bare W(110), and the second is amorphous Si₃N₄ with 4.3 NH₂ and 4.3 NH per nm²"], "method": "Plane-wave PAW DFT, on periodic slabs. Learned potentials quenched any glass and proposed the poses and paths, and r²SCAN+rVV10 refined the lowest, so it gives the structures, bond lengths and charges. The other functionals' energies are single points on those structures, with hybrids only where the slab has a gap. A lower pose or path may exist, and only a few sorts of first reaction were searched. On a layer those were up to three sorts at what is left of the surface, and one attack on the inhibitor.", "known_errors": "Such calculations failed our test of whether they predict a measured selectivity. A kinetic rule, which we fixed beforehand, turned their energies into a call of growth on one surface, on the other, or with no selectivity. It was right for 22 of 50 published cases (44%), where always saying “no selectivity” is right for 25. Of the 25 selective cases it got 6 and had 3 backwards, and it called 9 of the other 25 selective. Where all the functionals agreed it was right for 19 of 38. On 24 further cases it got 11, as does that same guess. This tests the slabs, the energies and that rule together, and says nothing of any one energy's accuracy. The simpler comparisons of rates that are given here weren't tested themselves, and neither they nor the methods' agreement should be read as a forecast of whether or where a film grows. Each surface is one small, ideal patch, which is taken to stay as it is. A rate is that of the most reactive site that was found, however scarce, so a face with few such sites can seem as reactive as one with many. Steps, grain boundaries, dirt, later reactions, the precursor's decomposition in the gas and the growth of nuclei are left out, so a ratio of first steps' rates isn't a film's selectivity. This method's transition states missed our check against measurements: r²SCAN+rVV10 put 18 of 19, mostly of small molecules on silicon and metals, lower against the gas than experiments do, and was off by 0.38 eV on average (76% of their mean size, or 3.7 decades in a rate at 250 °C), and rev-vdW-DF2 by 0.30 eV (59%). A second check judged r²SCAN+rVV10's mean errors by pass marks that we fixed beforehand. Its measurements are mostly of small molecules, and its desorptions mostly of weakly bound ones, near 200 K. The 55 free-energy barriers to desorption from metals were 22% off, mostly too high, which passes, but is no better than guessing one value for all (rev-vdW-DF2 was 30% off, mostly too low, and misses). Without Au and Ag r²SCAN+rVV10's error is 32%, which would miss. The 31 on bare oxides and graphite were 18% off, which passes (rev-vdW-DF2 was 29% off, and misses). The 20 prefactors of desorption were 1.5 decades off, mostly too high, which only just passes, but is no better than guessing one value for all. The 16 free-energy barriers to a first reaction on metals were 26% off, mostly too low, which misses (rev-vdW-DF2 was 26% off, mostly too low, and misses). The 14 free-energy barriers to a layer's decomposition on metals were 51% off, mostly too high, which misses, and is no better than guessing one value for all (rev-vdW-DF2 was 50% off, and misses). The worst was four times too high, in a perfect layer that left its fragments no free site, and 3 more layers gave no value. The 10 chances that a precursor reacts at a collision were 4.2 decades off, too high in 8, which misses, and is no better than guessing one value for all (rev-vdW-DF2 was 4.0 decades off, too high in 8, and misses). About half of those references are our estimates from the dose that saturates a face, whereas the calculation is for its best site. The 12 chances that H₂ or CH₄ reacts at a collision with a metal were 1.6 decades off, too high in 12, which passes (rev-vdW-DF2 was 1.0 decades off, too high in 10, and passes). The 43 full layers' densities were 27% off, which misses. On metals the outcome was right for 42 of 43 molecules that react on heating, and 18 of 27 that leave whole, which misses. Another 5 of its slowest cases hadn't ended. No rate was checked for a precursor of Mo, Ru or Hf, on a native oxide, or for any precursor on a layer. The Si₃N₄ slab isn't in its lowest form. The values here count from the slab as it was prepared, unless they say otherwise.", "definitions": "Energies are electronic ones, in eV, with no zero-point term. A binding energy, a top and a reaction energy count from the surface and the molecule apart, and are negative where they lie lower. A reaction's top is its highest saddle, or what stands in for one, and its products may lie higher still. Its barrier is that top above the whole molecule's bound state, as it's given. No barrier was searched between that state and the gas or a path's start, so the desorption barrier is taken as the binding's size. A reaction's values are those of the site where its path was followed, and its product may lie lower at another. A table of the fastest reaction's rates takes each method's own fastest at each temperature. But on a layer each reaction's way in from the gas was followed too, and gives the top where it's the harder step. A layer's loss counts from the intact layer, with any co-reactant apart. It's that of one of the better-held molecules, so a weaker one may go sooner, and the last ones later. A method that has no value for it is given r²SCAN+rVV10's in the fates. Those and the uptakes are a freshly dosed layer's, before any co-reactant. A star marks what is bound to the surface, and ·H a molecule or ligand that has taken up a hydrogen.", "rates": {"about": "Rates are by transition-state theory, from each named method's energies on r²SCAN+rVV10's structures, with a value for each temperature. The spread is the range of the methods' logarithms. rev-vdW-DF2 and optB88-vdW are close kin, so their agreement shows little. Gases are ideal, with their translation, rigid rotation, symmetry number and spin. Calculated vibrations are r²SCAN+rVV10's harmonic ones, of the whole molecule and of the surface's light atoms that it engages. A small imaginary one counts as real, and any under 50 cm⁻¹ is raised to that. Estimated vibrations come from a rule of ours, which turns a gas's rigid motions into soft vibrations and is fitted to calculated ones, so their prefactors are only typical ones. On 919 calculated states, most of them outside that fit, it misses the free energy's thermal part by 12% on average (about 13-fold in a rate at 280 °C), and by far more with bulky ligands, so it's shifted to match a like calculated state where there is one. For a bulky precursor that is bonded or reacting on an insulator's layer, that shift instead comes from fits of ours to how tightly its structure is held, made on about 4,000 calculated states. With each face left out in turn, they miss those states' thermal part by 5% on average (about threefold in a rate at 250 °C). They're less sure in the most crowded states, and at a top that is no saddle. On a conductor's layer the same fits are used, and are less sure, since they were made on insulators. They're corrected there by half of their mean miss on the clean face, for that precursor or else for others. Every site is taken to cover 0.2 nm², to match the calculated one, to ignore its neighbours and to trap each molecule that strikes it while it's empty. Desorption follows from that by detailed balance. “At once” marks a constant over kT/h, about 10¹³ s⁻¹, where this theory fails and no spread is given. A reaction's rate is how fast an unreacted site is converted for good, if that were its only reaction. A product can fall back until its by-product leaves, or until a further step uses it up, which is assumed to take a second. Only the time that a site spends unreacted is counted, so a rate can exceed that step's. A layer's group that leaves as a molecule counts as lost only once it's in the gas. An H atom that splits off an arriving molecule on a metal is assumed not to return. The rate includes the wait for a molecule, so it can't exceed the collisions, and methods that all reach that limit may still differ on the barrier. Tunnelling, other conformers and a weakly bound molecule's free gliding are left out, so the spread isn't the whole error. These are single steps on an ideal face, and not rates of growth.", "celsius": [150, 250, 350], "pressures_Pa": {"precursor": 10, "inhibitor": 100, "co-reactant": 100}}, "surfaces": {"W(110)": {"is": "bare W(110)", "work_function_eV": {"r²SCAN+rVV10": 4.99}}, "Si₃N₄": {"is": "amorphous Si₃N₄ with 4.3 NH₂ and 4.3 NH per nm²", "note": "This is one patch of 1.2 nm² of one glass, whose sites differ from each other and from other patches'. Its top has tetrahedra that share an edge, which may be unusually reactive.", "slab's_band_edges_from_the_vacuum_eV": {"r²SCAN+rVV10": {"highest_filled": -4.53, "lowest_empty": -0.76}, "HSE06-D3(BJ)": {"highest_filled": -5.15, "lowest_empty": -0.75}}}}, "precursor_on_the_clean_surfaces": {"W(110)": {"cell": "1.13 nm², 64 atoms before the gas, 3×3 k-points and 510 eV", "whole_molecule": {"held_by": "3 bonds between its Hf and the face's W and 3 bonds between its N and the face's W", "shortest_distances_Å": {"its Hf to the face's W": 2.97, "its N to the face's W": 2.3}, "its_most_stretched_bond": "Hf–N, by 7%", "bader_charge_of_the_bound_molecule_e": -0.37, "binding_energy_eV": {"r²SCAN+rVV10": -4.02, "rev-vdW-DF2": -3.41, "optB88-vdW": -3.36, "spread": "0.66 eV (16%)"}, "vibrations": "calculated", "desorption": {"log10_prefactor_per_second_at_250_C": 23.8, "log10_rate_constant_per_second": {"r²SCAN+rVV10": [-23.7, -14.6, -8.5], "rev-vdW-DF2": [-16.6, -8.8, -3.6], "optB88-vdW": [-15.9, -8.3, -3.2], "spread": [7.8, 6.3, 5.3]}}}, "fastest_reaction_by_r²SCAN+rVV10_at_250_C": {"equation": "Hf(NMe₂)₄ → C₈H₂₃HfN₄* + H*, by C–H scission", "sort": "scission of one of its C–H bonds", "lengths_at_its_top_Å": {"C–H, parting": 1.48}, "bader_charge_of_the_gas's_atoms_at_its_end_e": -1.24, "reaction_energy_eV": {"r²SCAN+rVV10": -4.89, "rev-vdW-DF2": -4.13, "optB88-vdW": -3.96, "spread": "0.93 eV (19%)"}, "vibrations": "calculated", "log10_prefactor_per_second_at_250_C": 13.2}, "other_reactions": [{"equation": "Hf(NMe₂)₄ → Hf(NMe₂)₃* + NMe₂*", "doubts": ["Some of these results are doubtful; see the notes after them."], "r²SCAN+rVV10": {"reaction_energy_eV": -4.24}, "notes_on_the_results": {"doubts": ["At 250 °C its product mostly falls back.", "One of its bonds parts where no saddle was located, so its saddle is that of another stage."]}}]}, "Si₃N₄": {"cell": "1.16 nm², 105 atoms before the gas, 1×1 k-points and 510 eV", "doubts": ["Some of these results are doubtful; see the notes after them."], "whole_molecule": {"held_by": "1 bond between its N and the face's Si and 2 bonds between its Hf and the face's N", "shortest_distances_Å": {"its N to the face's Si": 1.94, "its Hf to the face's N": 2.43}, "its_most_stretched_bond": "Hf–N, by 20%", "bader_charge_of_the_bound_molecule_e": -0.08, "binding_energy_eV": {"r²SCAN+rVV10": -1.25, "rev-vdW-DF2": -0.98, "optB88-vdW": -1.29, "HSE06-D3(BJ)": -1.34, "ωB97M-V": -1.46, "spread": "0.48 eV (38%)"}, "vibrations": "calculated", "desorption": {"log10_prefactor_per_second_at_250_C": 23.6, "log10_rate_constant_per_second": {"r²SCAN+rVV10": [10.5, 13.0, "at once"], "rev-vdW-DF2": ["at once", "at once", "at once"], "optB88-vdW": [9.9, 12.6, "at once"], "HSE06-D3(BJ)": [9.3, 12.1, "at once"], "ωB97M-V": [7.9, 10.9, 13.0]}}}, "fastest_reaction_by_r²SCAN+rVV10_at_250_C": {"equation": "N–H* + Hf(NMe₂)₄ → N–Hf(NMe₂)₃* + HNMe₂", "doubts": ["Some of these results are doubtful; see the notes after them."], "sort": "exchange of its NMe₂ with the face's N–H", "lengths_at_its_top_Å": {"N–H, parting": 1.32, "H–N, forming": 1.27, "Hf–N, forming": 2.56}, "reaction_energy_with_the_by_product_in_the_gas_eV": {"r²SCAN+rVV10": -0.33, "rev-vdW-DF2": -0.21, "optB88-vdW": -0.4, "HSE06-D3(BJ)": -0.52, "ωB97M-V": -0.39, "spread": "0.31 eV (94%)"}, "the_same_with_the_product_settled_to_a_lower_form_which_the_rates_do_not_use_eV": {"r²SCAN+rVV10": -1.11, "rev-vdW-DF2": -0.92, "optB88-vdW": -1.14, "HSE06-D3(BJ)": -1.28, "ωB97M-V": -1.27, "spread": "0.36 eV (32%)"}, "desorption_barrier_of_the_by_product_eV": {"r²SCAN+rVV10": 0.65, "rev-vdW-DF2": 0.51, "optB88-vdW": 0.64, "HSE06-D3(BJ)": 0.53, "ωB97M-V": 0.73, "spread": "0.22 eV (34%)"}, "vibrations": "calculated", "log10_prefactor_per_second_at_250_C": 13.1, "notes_on_the_results": {"doubts": ["A neighbouring proton served, and at the path's end its group hasn't got the reacting group's own in return.", "On its path the molecule comes near its periodic image, so the values include that contact."]}}, "other_reactions": [{"equation": "Hf(NMe₂)₄ → HfC₈H₂₄N₄*, with new covalent bonds, with further changes of bonds", "doubts": ["Some of these results are doubtful; see the notes after them."], "r²SCAN+rVV10": {"reaction_energy_eV": -2.14}, "notes_on_the_results": {"doubts": ["Bonds other than its own changed too, and the energies include that.", "Its reaction energy is that of a lower form of the product, to which no way was calculated."]}}], "notes_on_the_results": {"doubts": ["The bound molecule has a bond far longer than in the gas (Hf–N, by 20%), so it's only loosely called whole."]}}}, "inhibitor_on_the_clean_surfaces": {"W(110)": {"cell": "1.13 nm², 64 atoms before the gas, 3×3 k-points and 510 eV", "whole_molecule": {"held_by": "1 bond between its N and the face's W", "shortest_distances_Å": {"its N to the face's W": 2.28}, "bader_charge_of_the_bound_molecule_e": 0.01, "binding_energy_eV": {"r²SCAN+rVV10": -1.8, "rev-vdW-DF2": -1.6, "optB88-vdW": -1.64, "spread": "0.20 eV (11%)"}, "vibrations": "calculated", "desorption": {"log10_prefactor_per_second_at_250_C": 18.1, "log10_rate_constant_per_second": {"r²SCAN+rVV10": [-2.4, 1.5, 4.2], "rev-vdW-DF2": [0.0, 3.5, 5.8], "optB88-vdW": [-0.6, 3.0, 5.4], "spread": [2.4, 2.0, 1.6]}}}, "fastest_reaction_by_r²SCAN+rVV10_at_250_C": {"equation": "BuNH₂ → C₄H₁₀N* + H*, by C–H scission", "doubts": ["Some of these results are doubtful; see the notes after them."], "sort": "scission of one of its C–H bonds", "lengths_at_its_top_Å": {"C–H, parting": 1.48}, "bader_charge_of_the_gas's_atoms_at_its_end_e": -0.95, "vibrations": "calculated", "log10_prefactor_per_second_at_250_C": 12.3, "notes_on_the_results": {"doubts": ["Its reaction energy is that of a lower form of the product, to which no way was calculated."]}}, "other_reactions": [{"equation": "BuNH₂ → C₄H₁₀N* + H*, by N–H scission"}]}, "Si₃N₄": {"cell": "1.16 nm², 105 atoms before the gas, 1×1 k-points and 510 eV", "whole_molecule": {"held_by": "1 bond between its N and the face's Si and 1 hydrogen bond between its H and the face's N", "shortest_distances_Å": {"its N to the face's Si": 2.08, "its H to the face's N": 2.15}, "bader_charge_of_the_bound_molecule_e": 0.0, "binding_energy_eV": {"r²SCAN+rVV10": -0.91, "rev-vdW-DF2": -0.82, "optB88-vdW": -0.95, "HSE06-D3(BJ)": -0.92, "ωB97M-V": -0.92, "spread": "0.13 eV (14%)"}, "vibrations": "calculated", "desorption": {"log10_prefactor_per_second_at_250_C": 18.4, "log10_rate_constant_per_second": {"r²SCAN+rVV10": [9.2, 11.0, 12.2], "rev-vdW-DF2": [10.4, 11.9, 12.9], "optB88-vdW": [8.8, 10.6, 11.9], "HSE06-D3(BJ)": [9.2, 11.0, 12.2], "ωB97M-V": [9.2, 10.9, 12.1], "spread": [1.6, 1.3, 1.0]}}}, "fastest_reaction_by_r²SCAN+rVV10_at_250_C": {"equation": "BuNH₂ → C₄H₁₁N*, with new covalent bonds, with further changes of bonds", "doubts": ["Some of these results are doubtful; see the notes after them."], "sort": "a reaction in which the face's N–Si bond parts", "lengths_at_its_top_Å": {"N–Si, parting": 2.35, "N–Si, forming": 2.24}, "bader_charge_of_the_gas's_atoms_at_its_end_e": -0.01, "vibrations": "calculated", "log10_prefactor_per_second_at_250_C": 13.2, "notes_on_the_results": {"doubts": ["Bonds other than its own changed too, and the energies include that.", "Its reaction energy is that of a lower form of the product, to which no way was calculated."]}}, "other_reactions": [{"equation": "BuNH₂ → C₄H₁₀N* + H*, by N–H scission, opening one of the face's Si–N bonds", "notes_on_the_results": {"doubts": ["At 250 °C its product mostly falls back."]}}, {"equation": "NH₂* + BuNH₂ → C₄H₁₀N* + NH₃", "doubts": ["Some of these results are doubtful; see the notes after them."], "r²SCAN+rVV10": {"reaction_energy_with_the_by_product_in_the_gas_eV": -0.2}, "notes_on_the_results": {"doubts": ["A stretch of its way has no located saddle, and a higher one may lie there."]}}]}}, "inhibitor_layers": {"W(110)": {"form": "a layer of C₄H₁₀N from BuNH₂, held by N–W bonds (BuNH₂ → C₄H₁₀N* + ½ H₂)", "molecules_in_the_cell": 9, "molecules_per_nm2": 6.1, "height_Å": 7.3, "bonds_to_the_face": {"N–W": {"for_each_molecule": 2.0, "mean_Å": 2.2}}, "share_of_the_face_hidden_from_above": 1.0, "widest_opening_from_above_Å": 0.0, "widest_opening_with_one_missing_Å": 0.4, "energy_of_adding_the_first_eV": {"r²SCAN+rVV10": -1.8, "rev-vdW-DF2": -1.68, "optB88-vdW": -1.74, "spread": "0.12 eV (7%)"}, "loss_by_heat": {"equation": "C₄H₁₀N* → C₄H₉N + H*", "doubts": ["Some of these results are doubtful; see the notes after them."], "reaction_energy_with_the_by_product_in_the_gas_eV": {"r²SCAN+rVV10": 1.78, "rev-vdW-DF2": 1.58, "optB88-vdW": 1.79, "spread": "0.21 eV (12%)"}, "vibrations": "calculated", "log10_rate_per_molecule_per_second": {"r²SCAN+rVV10": [1.1, 4.5, 6.3], "rev-vdW-DF2": [3.0, 5.0, 6.3], "optB88-vdW": [1.0, 3.8, 5.4], "spread": [2.0, 1.2, 0.9]}, "notes_on_the_results": {"doubts": ["The layer is crowded, in that its weakest molecule gains 0.7 eV less than a lone one in r²SCAN+rVV10. Any one molecule's loss can relieve that, so a fast loss may only thin the layer."]}}, "loss_by_H₂O": {"equation": "C₄H₁₀N* + H₂O → BuNH₂ + OH*", "doubts": ["Some of these results are doubtful; see the notes after them."], "reaction_energy_with_the_by_product_in_the_gas_eV": {"r²SCAN+rVV10": 0.2, "rev-vdW-DF2": 0.18, "optB88-vdW": 0.33, "spread": "0.15 eV (75%)"}, "vibrations": "calculated", "log10_rate_per_molecule_per_second": {"r²SCAN+rVV10": [-3.8, -2.6, -1.8], "rev-vdW-DF2": [-5.2, -3.7, -2.7], "optB88-vdW": [-4.4, -3.1, -2.2], "spread": [1.4, 1.1, 0.9]}, "notes_on_the_results": {"doubts": ["The layer is crowded, in that its weakest molecule gains 0.7 eV less than a lone one in r²SCAN+rVV10. Any one molecule's loss can relieve that, so a fast loss may only thin the layer."]}}}, "Si₃N₄": {"doubts": ["Some of these results are doubtful; see the notes after them."], "height_Å": 4.5, "bonds_to_the_face": {"N–Si": {"for_each_molecule": 1.0, "mean_Å": 2.02}}, "hydrogen_bonds": {"its N–H to the face's N": {"for_each_molecule": 1.0, "mean_Å": 2.07}}, "share_of_the_face_hidden_from_above": 0.51, "widest_opening_from_above_Å": 5.2, "widest_opening_with_one_missing_Å": 8.0, "face's_protons_left_in_the_cell": {"N–H": 15}, "energy_of_adding_the_first_eV": {"r²SCAN+rVV10": -1.47, "rev-vdW-DF2": -1.35, "optB88-vdW": -1.51, "HSE06-D3(BJ)": -1.39, "ωB97M-V": -1.4, "spread": "0.16 eV (11%)"}, "loss_by_heat": {"equation": "C₄H₁₁N* → C₄H₈ + H₂N* + H*", "doubts": ["Some of these results are doubtful; see the notes after them."], "reaction_energy_with_the_by_product_in_the_gas_eV": {"r²SCAN+rVV10": 0.42, "rev-vdW-DF2": 0.4, "optB88-vdW": 0.5, "HSE06-D3(BJ)": 0.58, "ωB97M-V": 0.41, "spread": "0.18 eV (43%)"}, "vibrations": "calculated", "log10_rate_per_molecule_per_second": {"r²SCAN+rVV10": [-5.8, -2.3, 0.0], "rev-vdW-DF2": [-5.3, -1.9, 0.4], "optB88-vdW": [-5.5, -2.1, 0.2], "HSE06-D3(BJ)": [-7.1, -3.4, -0.9], "ωB97M-V": [-6.8, -3.1, -0.7], "spread": [1.8, 1.5, 1.3]}, "notes_on_the_results": {"doubts": ["Another proposed path, which might be lower, came to nothing in DFT.", "The layer is crowded, in that its weakest molecule gains 0.8 eV less than a lone one in r²SCAN+rVV10. Any one molecule's loss can relieve that, so a fast loss may only thin the layer."]}}, "notes_on_the_results": {"doubts": ["The layer that we call full hides 51% of the face, not counting the face's own groups, and has an opening 5.2 Å wide. Molecules in another form might fill that."]}}}, "precursor_on_a_full_layer": {"W(110)": {"note": "These take the layer as given, though r²SCAN+rVV10 doesn't show it to stay at 150 or 250 or 350 °C.", "cell": "1.48 nm², with 219 atoms in the slab and its layer, 2×2 k-points and a cutoff of 510 eV", "whole_molecule": {"held_by": "no bond or hydrogen bond, going by distances", "shortest_distances_Å": {"its C to an inhibitor's H": 2.64}, "height_of_its_Hf_above_the_undisturbed_layer's_highest_heavy_atom_Å": 4.0, "bader_charge_of_the_bound_molecule_e": 0.02, "binding_energy_eV": {"r²SCAN+rVV10": -0.6, "rev-vdW-DF2": -0.51, "optB88-vdW": -0.78, "spread": "0.27 eV (45%)"}, "vibrations": "estimated", "desorption": {"log10_rate_constant_per_second": {"r²SCAN+rVV10": ["at once", "at once", "at once"], "rev-vdW-DF2": ["at once", "at once", "at once"], "optB88-vdW": [11.1, 12.7, "at once"]}}}}, "Si₃N₄": {"note": "These take the layer as given, though r²SCAN+rVV10 doesn't show it to stay at 150 or 350 °C.", "cell": "1.16 nm², with 137 atoms in the slab and its layer, 1×1 k-points and a cutoff of 510 eV", "not_searched": ["The clean face's reaction Hf(NMe₂)₄ → HfC₈H₂₄N₄*, with new covalent bonds, with further changes of bonds wasn't searched here."], "whole_molecule": {"held_by": "bonding of its Hf to the face's N and hydrogen bonding of its N to the face's H", "shortest_distances_Å": {"its N to the face's H": 2.31, "its Hf to the face's N": 2.61}, "height_of_its_Hf_above_the_undisturbed_layer's_highest_heavy_atom_Å": -2.2, "bader_charge_of_the_bound_molecule_e": -0.06, "binding_energy_eV": {"r²SCAN+rVV10": -1.21, "rev-vdW-DF2": -0.9, "optB88-vdW": -1.4, "HSE06-D3(BJ)": -1.21, "ωB97M-V": -1.45, "spread": "0.55 eV (45%)"}, "vibrations": "estimated", "desorption": {"log10_prefactor_per_second_at_250_C": 23.7, "log10_rate_constant_per_second": {"r²SCAN+rVV10": [10.2, 12.8, "at once"], "rev-vdW-DF2": ["at once", "at once", "at once"], "optB88-vdW": [7.9, 10.9, 12.9], "HSE06-D3(BJ)": [10.1, 12.7, "at once"], "ωB97M-V": [7.3, 10.4, 12.5]}}}, "fastest_reaction_by_r²SCAN+rVV10_at_250_C": {"equation": "N–H* + Hf(NMe₂)₄ → N–Hf(NMe₂)₃* + HNMe₂", "sort": "exchange of its NMe₂ with the face's N–H", "lengths_at_its_top_Å": {"N–H, parting": 1.3, "H–N, forming": 1.31, "Hf–N, forming": 2.44}, "reaction_energy_with_the_by_product_in_the_gas_eV": {"r²SCAN+rVV10": -1.01, "rev-vdW-DF2": -0.84, "optB88-vdW": -1.19, "HSE06-D3(BJ)": -1.18, "ωB97M-V": -1.21, "spread": "0.37 eV (37%)"}, "desorption_barrier_of_the_by_product_eV": {"r²SCAN+rVV10": 0.44, "rev-vdW-DF2": 0.28, "optB88-vdW": 0.43, "HSE06-D3(BJ)": 0.3, "ωB97M-V": 0.55, "spread": "0.27 eV (61%)"}, "vibrations": "calculated and estimated", "log10_prefactor_per_second_at_250_C": 12.8, "notes_on_the_results": {"doubts": ["The search met a form of the layer that lies 0.35 eV below the one that it was given, and its energies count from that."]}}, "other_reactions": [{"equation": "[C₄H₁₀N]H* + Hf(NMe₂)₄ → [C₄H₁₀N]Hf(NMe₂)₃* + HNMe₂, where the inhibitor's group is in square brackets", "doubts": ["Some of these results are doubtful; see the notes after them."], "r²SCAN+rVV10": {"reaction_energy_with_the_by_product_in_the_gas_eV": -0.96}, "notes_on_the_results": {"doubts": ["Its saddle wasn't followed down to the reactants and the products.", "Other bonds changed too, or an inhibitor was pushed up, and the energies include that."]}}], "notes_on_the_results": {"doubts": ["The search met a form of the layer that lies 0.35 eV below the one that it was given, and its energies count from that."]}}}, "precursor_on_a_layer_with_one_molecule_missing": {"W(110)": {"note": "These take the layer as given, though r²SCAN+rVV10 doesn't show it to stay at 150 or 250 or 350 °C.", "cell": "1.48 nm², with 204 atoms in the slab and its layer, 2×2 k-points and a cutoff of 510 eV", "whole_molecule": {"held_by": "no bond or hydrogen bond, going by distances", "shortest_distances_Å": {"its H to an inhibitor's H": 2.21}, "height_of_its_Hf_above_the_undisturbed_layer's_highest_heavy_atom_Å": 3.1, "bader_charge_of_the_bound_molecule_e": 0.01, "binding_energy_eV": {"r²SCAN+rVV10": -0.63, "rev-vdW-DF2": -0.52, "optB88-vdW": -0.83, "spread": "0.31 eV (49%)"}, "vibrations": "estimated", "desorption": {"log10_rate_constant_per_second": {"r²SCAN+rVV10": [12.9, "at once", "at once"], "rev-vdW-DF2": ["at once", "at once", "at once"], "optB88-vdW": [10.6, 12.2, "at once"]}}}}, "Si₃N₄": {"note": "These take the layer as given, though r²SCAN+rVV10 doesn't show it to stay at 150 or 350 °C.", "cell": "1.16 nm², with 121 atoms in the slab and its layer, 1×1 k-points and a cutoff of 510 eV", "not_searched": ["The clean face's reaction Hf(NMe₂)₄ → HfC₈H₂₄N₄*, with new covalent bonds, with further changes of bonds wasn't searched here."], "whole_molecule": {"held_by": "bonding of its Hf to the face's N and hydrogen bonding of its N to the face's H", "shortest_distances_Å": {"its N to the face's H": 2.03, "its Hf to the face's N": 2.39}, "height_of_its_Hf_above_the_undisturbed_layer's_highest_heavy_atom_Å": -1.2, "bader_charge_of_the_bound_molecule_e": -0.07, "binding_energy_eV": {"r²SCAN+rVV10": -1.53, "rev-vdW-DF2": -1.19, "optB88-vdW": -1.64, "HSE06-D3(BJ)": -1.53, "ωB97M-V": -1.79, "spread": "0.60 eV (39%)"}, "vibrations": "estimated", "desorption": {"log10_prefactor_per_second_at_250_C": 23.3, "log10_rate_constant_per_second": {"r²SCAN+rVV10": [6.0, 9.3, 11.6], "rev-vdW-DF2": [10.0, 12.6, "at once"], "optB88-vdW": [4.7, 8.2, 10.6], "HSE06-D3(BJ)": [6.0, 9.3, 11.5], "ωB97M-V": [2.9, 6.8, 9.5], "spread": [7.1, 5.8, null]}}}, "fastest_reaction_by_r²SCAN+rVV10_at_250_C": {"equation": "N–H* + Hf(NMe₂)₄ → N–Hf(NMe₂)₃* + HNMe₂", "doubts": ["Some of these results are doubtful; see the notes after them."], "sort": "exchange of its NMe₂ with the face's N–H", "lengths_at_its_top_Å": {"N–H, parting": 1.38, "H–N, forming": 1.23, "Hf–N, forming": 2.38}, "reaction_energy_with_the_by_product_in_the_gas_eV": {"r²SCAN+rVV10": -1.33, "rev-vdW-DF2": -1.15, "optB88-vdW": -1.44, "HSE06-D3(BJ)": -1.5, "ωB97M-V": -1.55, "spread": "0.40 eV (30%)"}, "desorption_barrier_of_the_by_product_eV": "The products lie under 0.1 eV higher apart than where the path ended, which may be a strained state.", "vibrations": "calculated and estimated", "log10_prefactor_per_second_at_250_C": 12.7, "notes_on_the_results": {"doubts": ["Other bonds changed too, or an inhibitor was pushed up, and the energies include that."]}}, "other_reactions": [{"equation": "[C₄H₁₀N]H* + Hf(NMe₂)₄ → [C₄H₁₀N]Hf(NMe₂)₃* + HNMe₂, where the inhibitor's group is in square brackets", "r²SCAN+rVV10": {"reaction_energy_with_the_by_product_in_the_gas_eV": -0.03}}]}}, "comparison": {"about": "These are calculated steps on ideal slabs, and no forecast of whether or where a film grows, even where the methods agree. A rule that we built on such steps called 22 of 50 published cases of selective deposition rightly (44%), where always saying “no selectivity” gets 25. What follows comes from the same states as the rates above. The precursor's uptake is how often an empty site gains it for at least a second. Where the bound molecule stays that long, every collision is assumed to count, less any that a calculated saddle before that state turns back. Otherwise it's the collisions times the chance of its likeliest reaction that leaves its central atom there. It has a range where a product can fall back or carry that atom off, or where the whole molecule, if it ignored its neighbours, would fill most sites but leaves within a second, as the further step that uses that state up takes a second or no time. Where r²SCAN+rVV10 has a by-product leave within that second, its calculated exit is the further step, and gives no range. By our own criterion the inhibitor stays where a lone molecule takes the layer's form within 100 s at 100 Pa, and then can't return to the gas within a second. A form that loses an H to a metal, or an acidic one to a bare metallic nitride's N or a metal's adsorbed O (whose hop to the metal is assumed), stays instead unless it's over 0.2 eV uphill in free energy, with that H adsorbed or gone as H₂ at 0.1 Pa, and always where we lack the H's energy. The layer is then taken to be complete, unless heat removes one of its molecules, or takes one over the top of a scission on a metal (other than a β hydrogen's), within a second, which may only thin it, and the precursor then has no rate. Nor has it where a form that wouldn't last crosses such a top, or loses one of two fragments other than H, sooner than it returns to the gas. Otherwise, where no form stays the surface is taken to be clean, though a few molecules may still break there, and where only another form does, whose layer wasn't calculated, the precursor has no rate. A layer is full by our own cut-off on what a further molecule gains, and a missing molecule's site is as it was before the inhibitor came. Further bonds, cross-links and reactions of a molecule's leftover ligands are left out, and only a few sorts of loss were searched. A form that has given off a by-product is assumed not to return, though on a hydroxylated oxide it might, by taking a neighbouring OH's proton.", "the_inhibitor's_fate": {"W(110)": {"r²SCAN+rVV10": ["thins or decomposes", "thins or decomposes", "thins or decomposes"], "rev-vdW-DF2": ["thins or decomposes", "thins or decomposes", "thins or decomposes"], "optB88-vdW": ["thins or decomposes", "thins or decomposes", "thins or decomposes"]}, "Si₃N₄": {"r²SCAN+rVV10": ["reacts too slowly to stay", "stays but may not fill its layer", "doesn't stay"], "rev-vdW-DF2": ["reacts too slowly to stay", "reacts too slowly to stay", "doesn't stay"], "optB88-vdW": ["stays but may not fill its layer", "stays but may not fill its layer", "doesn't stay but may change the face"], "HSE06-D3(BJ)": ["reacts too slowly to stay", "reacts too slowly to stay", "doesn't stay"], "ωB97M-V": ["reacts too slowly to stay", "reacts too slowly to stay", "doesn't stay"]}}, "log10_of_the_precursor's_uptake_on_W(110)_over_that_on_Si₃N₄": {"without the inhibitor": {"r²SCAN+rVV10": [0.8, 2.3, 3.5], "rev-vdW-DF2": [3.5, 4.9, 5.8], "optB88-vdW": [0.3, 1.9, 3.3], "spread": [3.2, 3.0, 2.5]}}, "at_250_C": {"the inhibitor": "By r²SCAN+rVV10, on W(110) the inhibitor thins or decomposes, and on Si₃N₄ it stays but may not fill its layer. On W(110) heat removes a better-held molecule of the layer in about 10^-5 s (C₄H₁₀N* → C₄H₉N + H*, +1.8 eV), which may only thin it, as it's crowded. What that leaves can differ from the calculated gap. On W(110) H₂O removes a better-held molecule of the layer in about 10^3 s (C₄H₁₀N* + H₂O → BuNH₂ + OH*, +0.2 eV), which may only thin it, as it's crowded. What that leaves can differ from the calculated gap. On W(110) the layer's form comes from scission of its N–H bond, but a lone molecule mostly reacts by scission of one of its C–H bonds, from which no way to that form was calculated. On Si₃N₄ heat removes a better-held molecule of the layer in very roughly 10^2 s (C₄H₁₁N* → C₄H₈ + H₂N* + H*, +0.4 eV), which may only thin it, as it's crowded. What that leaves can differ from the calculated gap. On Si₃N₄ the full layer's free energy is about 0.9 eV a cell above that of the clean face, so it may not fill. On Si₃N₄ the layer that we call full hides only 51% of the face, not counting any groups of the face's own. On Si₃N₄ no rate is given for the layer's loss by H₂O. By rev-vdW-DF2, HSE06-D3(BJ) and ωB97M-V, on Si₃N₄ it reacts too slowly to stay.", "without the inhibitor": "By r²SCAN+rVV10, on W(110) the precursor binds by 4.0 eV and stays, and is assumed to be taken up at every collision, which is an upper limit, as any barrier on its way in is left out. On Si₃N₄ the precursor is taken up by reacting (N–H* + Hf(NMe₂)₄ → N–Hf(NMe₂)₃* + HNMe₂), at about 10^2 s⁻¹. Its calculated uptake is at least tenfold faster on W(110) by all 3 methods. It's over 1 s⁻¹ on both by r²SCAN+rVV10 and optB88-vdW."}}, "run_times": {"about": "Measured hours of all the calculations that this pair draws on, most of which other records share. A card is a GPU.", "programs": ["dft", "dft", "PET-MAD-S 1.6.0", "simple-dftd3 1.7"], "r²SCAN+rVV10": {"core_hours": 2298.54}, "rev-vdW-DF2": {"core_hours": 211.85}, "optB88-vdW": {"core_hours": 203.78}, "HSE06-D3(BJ)": {"core_hours": 9.04, "card_hours": 0.15}, "ωB97M-V": {"core_hours": 34.52, "card_hours": 0.28}, "searches, and other runs": {"core_hours": 888.93, "card_hours": 0.29}}}